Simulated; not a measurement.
{"formula": "CaMn2Si2", "space_group": "I4/mmm", "property": "magnetic ground state among collinear orders", "method": {"name": "r²SCAN", "program": "dft", "known_error": "On metals of V to Ni other than oxides and halides in our tests, it told rightly whether a magnet has a net moment or is an antiferromagnet in 82 of 96, made strong magnets' net moments 14% too large on average, and gave moments to 13 of 22 that have no magnetic order. Its competing phases and elements may have used one too. Put on one zero, their energies agreed within 0.13 meV per atom in nine of ten, but about one magnetic run in fifty ended in another state."}, "notes": ["The moments are spins alone, and a site's is that within a sphere whose radius is about 0.4 of its atom's shortest bond.", "r²SCAN can give a metal moments that are too large, or that the real one lacks, and can choose the wrong order.", "r²SCAN's large moments on Mn made several metals' volumes over 5% too large in our tests."], "caution": "Some of these results are doubtful; see the notes after them.", "structure": {"cell": {"a": 4.104, "c": 10.438}, "sites": [["Ca", "2a", 0, 0, 0], ["Mn", "4d", 0, 0.5, 0.25], ["Si", "4e", 0, 0, 0.384]], "relaxed_in": "r²SCAN", "starting_structure": "a calculated one from the Open Quantum Materials Database"}, "values": {"magnetic_order": "antiferromagnetic", "kind_of_order_is_decided_in_this_method": true, "net_moment_μB_per_formula_unit": 0.0, "site_moments_μB": {"Mn": [3.47, -3.47]}, "list_of_orders": [{"order": "the ground state's order (spins opposed in all of the Mn–Mn pairs at 2.90 Å and all at 5.22 Å)", "energy_meV_per_magnetic_atom": -200}, {"order": "spins opposed in all of the Mn–Mn pairs at 2.90 Å and none at 5.22 Å", "energy_meV_per_magnetic_atom": -103}, {"order": "spins opposed in half of the Mn–Mn pairs at 2.90 Å and none at 5.22 Å", "energy_meV_per_magnetic_atom": -47}, {"order": "spins opposed in half of the Mn–Mn pairs at 2.90 Å and all at 5.22 Å", "energy_meV_per_magnetic_atom": -33}, {"order": "parallel spins", "energy_meV_per_magnetic_atom": 0}]}, "ground_state": {"method": "r²SCAN", "program": "dft", "energy_above_hull_meV_per_atom": 0}, "notes_on_the_results": {"notes": ["By their coarse meshes of k-points, the list's energies can be several meV off.", "Spins are opposed in all of the Mn–Mn pairs at 2.90 Å and in none at 4.10 Å. The spins form alternating (101) layers, 1.9 Å apart.", "This is the lowest state found from 22 collinear starts. The list's distances and energies, per Mn, are from rougher runs with fewer k-points, on one structure close to the final one. With the two compared states relaxed and with the full k-points, this state lies 191 meV per Mn below parallel spins. The list leaves out further states, from +13.8 up."]}}